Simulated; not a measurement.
{"formula": "Zr2PtGa8", "space_group": "P4/mmm", "property": "relaxed structure and formation energy", "method": {"name": "r²SCAN", "program": "dft", "known_error": "On alloys and other crystals with few anions or none in our tests, it missed measured formation enthalpies by 0.05 eV per atom and volumes by 1.5% on average. Its competing phases and elements may have used any of our builds. Put on one zero, their energies agreed within 0.13 meV per atom in nine of ten, but about one magnetic run in fifty ended in another state."}, "notes": ["A learned potential took the relaxation's first steps, and DFT finished it. No distortion of lower symmetry was looked for, except any that an order of spins or orbitals brings, so the crystal may be unstable against one.", "The values with spin–orbit coupling rest on a further run, with no atom moved. All the others leave it out.", "The hull is built from a list of measured and predicted phases of these elements, in the same method. Most of those were relaxed by a learned potential and then loosely by DFT, which in a few left the potential's cell as it was.", "In our tests the cohesive energies of 22 transition metals missed by 0.4 eV per atom on average, and a compound carries its elements' errors in proportion.", "The states at the Fermi level are averaged over about 0.1 eV.", "A label such as Ga1 counts that element's sites, in the structure's order.", "The formation energy is relative to ω-Zr (lower in r²SCAN than its usual form), fcc Pt and α-Ga.", "Our list of phases has no other structure of this formula, so none was compared."], "structure": {"cell": {"a": 4.209, "c": 10.706}, "sites": [["Zr", "2g", 0, 0, 0.3176], ["Pt", "1a", 0, 0, 0], ["Ga", "2e", 0, 0.5, 0.5], ["Ga", "2h", 0.5, 0.5, 0.3107], ["Ga", "4i", 0, 0.5, 0.133]], "relaxed_in": "r²SCAN", "before_relaxation": {"source": "a calculated one from the Alexandria database", "space_group": "P4/mmm", "cell": {"a": 4.262, "c": 10.739}, "sites": [["Zr", "2g", 0, 0, 0.3176], ["Pt", "1a", 0, 0, 0], ["Ga", "2e", 0, 0.5, 0.5], ["Ga", "2h", 0.5, 0.5, 0.3111], ["Ga", "4i", 0, 0.5, 0.134]]}}, "values": {"formation_energy_eV_per_atom": -0.491, "energy_above_hull_meV_per_atom": 59, "cohesive_energy_eV_per_atom": 4.11, "band_gap_eV": 0.0, "states_at_fermi_level_per_eV_per_atom": 0.3, "unenhanced_sommerfeld_coefficient_mJ_per_K2_per_mol_of_atoms": 0.71, "density_g_per_cm3": 8.19, "volume_Å3_per_atom": 17.25, "magnetic_order": "none", "formation_energy_with_spin_orbit_eV_per_atom": -0.488, "band_gap_with_spin_orbit_eV": 0.0, "states_at_fermi_level_with_spin_orbit_per_eV_per_atom": 0.31, "dimensions_of_bonding": 3, "is_polar": false, "nearest_neighbours_Å": {"Pt–Ga": 2.54, "Ga–Ga": 2.84, "Zr–Ga": 2.87}, "neighbours": {"Zr": "12 Ga (4 at 2.87, 4 at 2.89 and 4 at 2.98 Å) and 1 Pt at 3.40 Å", "Pt": "8 Ga at 2.54 Å and 2 Zr at 3.40 Å", "Ga1": "4 Zr at 2.87 Å and 8 Ga (4 at 2.92 and 4 at 2.98 Å) [cuboctahedron]", "Ga2": "8 Ga (4 at 2.84 and 4 at 2.92 Å) and 4 Zr at 2.98 Å [cuboctahedron]", "Ga3": "2 Pt at 2.54 Å (112° apart), 7 Ga (2 at 2.84, 1 at 2.85 and 4 at 2.98 Å) and 2 Zr at 2.89 Å"}, "shortest_distances_of_other_pairs_Å": {"Zr–Zr": 3.9}, "lowest_mixture_of_other_formulas": [{"formula": "ZrGa3", "space_group": "I4/mmm", "share_of_atoms": 0.727, "formation_energy_eV_per_atom": -0.521, "structure_is_from": "the Materials Project"}, {"formula": "PtGa2", "space_group": "Fm-3m", "share_of_atoms": 0.273, "formation_energy_eV_per_atom": -0.63, "structure_is_from": "the Materials Project"}], "energy_above_that_mixture_meV_per_atom": 59}, "notes_on_the_results": {"notes": ["No lower state came from starting with parallel or opposed spins."]}, "run_times": {"relaxation_and_ground_state": ["The learned potential PET-MAD, first guess at the structure, which DFT may not use (11 atoms): 11 s on 4 vCPUs (Intel Xeon).", "r²SCAN single point, 8 runs (11 atoms): from 9 s (216 k-points, light settings) to 21 s (196 k-points, spin-polarised, light settings) on 4 vCPUs (AMD EPYC), summing to 1.8 min.", "r²SCAN single point, 4 runs (22 atoms, spin-polarised, light settings): from 11 s (100 k-points) to 16 s (108 k-points) on 16 vCPUs (AMD EPYC), summing to 54 s.", "r²SCAN relaxation (11 atoms, 196 k-points, 6 steps): 9 s on 16 vCPUs (AMD EPYC).", "r²SCAN single point with band energies (11 atoms, 256 k-points, bands at 115 k-points): 10 s on 16 vCPUs (AMD EPYC).", "r²SCAN single point with density of states (11 atoms, 147 k-points, 1,176-point k-mesh for the density of states): 9 s on 16 vCPUs (AMD EPYC).", "r²SCAN+SOC single point with density of states (11 atoms, 147 k-points, 1,176-point k-mesh for the density of states): 21 s on 16 vCPUs (AMD EPYC).", "Together these used 35 vCPU-minutes."]}}